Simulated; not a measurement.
{"formula": "Ti2Cr3Si4", "space_group": "P2_1/c", "property": "electric field gradients and quadrupole couplings", "method": {"name": "r²SCAN", "program": "dft", "known_error": "In our tests on 74 crystals, none a known magnet or with a U, 83 quadrupole couplings lay typically 10% from the measured ones, but small ones can be far off, and in four salts with nearly degenerate d orbitals Fe's Mössbauer splittings were mostly 1.6 to 3 times too large."}, "notes": ["The gradients are for atoms at rest. Vzz is the tensor's principal value of largest size. A coupling is the size of eQVzz/h, for the isotope's tabulated quadrupole moment Q (Stone, IAEA, INDC(NDS)-0833, 2021). A site's number counts its element's sites in the structure's order.", "The gradients are those of the magnetic state, whose order, uneven filling of the orbitals or slight distortion can give a site a gradient or an asymmetry that the structure's symmetry forbids. Where it makes a site's atoms differ, the largest is given. An NQR line leaves out the hyperfine field of that order, which would split it.", "The remaining notes are on the crystal's structure and ground state.", "r²SCAN puts the magnetic metals Cr, Fe and Co too low in energy beside many of their compounds, so one that has been made can seem unstable, most of all where that element is among its competing phases.", "r²SCAN can give a metal moments that are too large, or that the real one lacks, and can choose the wrong order."], "caution": "Some of these results are doubtful; see the notes after them.", "values": {"sites": {"Ti": {"Vzz_1e21_V_per_m2": 0.57, "asymmetry": 0.57, "Vzz_axis": "towards a neighbouring Si", "isotope": "49Ti", "quadrupole_coupling_size_MHz": 3.42, "highest_NQR_line_MHz": 0.708}, "Cr1": {"Vzz_1e21_V_per_m2": 1.25, "asymmetry": 0.94, "isotope": "53Cr", "quadrupole_coupling_size_MHz": 4.54, "highest_NQR_line_MHz": 2.58}, "Cr2": {"Vzz_1e21_V_per_m2": -2.78, "asymmetry": 0.82, "isotope": "53Cr", "quadrupole_coupling_size_MHz": 10.1, "highest_NQR_line_MHz": 5.58}, "Si1": {"Vzz_1e21_V_per_m2": -1.91, "asymmetry": 0.61}, "Si2": {"Vzz_1e21_V_per_m2": -2.22, "asymmetry": 0.48}}}, "structure": {"cell": {"a": 6.359, "b": 6.335, "c": 6.272, "beta": 109.67}, "sites": [["Ti", "4e", 0.3097, 0.1686, 0.4398], ["Cr", "2a", 0, 0, 0], ["Cr", "4e", 0.2518, 0.6615, 0.2492], ["Si", "4e", 0, 0.1338, 0.633], ["Si", "4e", 0.4162, 0.5428, 0.6417]], "relaxed_in": "r²SCAN", "starting_structure": "a calculated one from the Alexandria database"}, "ground_state": {"method": "r²SCAN", "program": "dft", "energy_above_hull_meV_per_atom": 19, "magnetic_order": "antiferromagnetic"}, "notes_on_the_results": {"notes": ["At Cr1, Cr2, Si1 and Si2, a coarser mesh of k-points may change the gradient by up to a quarter, or by 0.04 × 10²¹ V/m² where it is small.", "Where the asymmetry is near 1, Vzz's sign and axis say little."]}, "run_times": {"this_property": ["r²SCAN single point with electric field gradients, 2 runs (36 atoms, spin-polarised): 67 s (120 k-points) and 1.7 min (192 k-points) on 16 vCPUs (AMD EPYC)."]}}